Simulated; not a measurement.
{"formula": "PrLuSe3", "space_group": "Cmcm", "property": "electronic permittivity and Born charges", "method": {"name": "HSE06 perturbation theory, with the ions held, on the structure from r²SCAN+rVV10", "program": "our DFT code", "known_error": "In our tests of HSE06 on 19 crystals without moments, the electronic permittivity was typically 2% from the measured one, and at worst 35% too low, but no tested crystal had 4f in the core."}, "notes": ["The structure's stability wasn't tested in HSE06.", "The remaining notes are on the crystal's structure and ground state.", "Pr is calculated as trivalent, with its 4f electrons held in the core, so their moment and levels are left out. Its PAW file is pslibrary's, regenerated with an added f projector that was set by agreement with VASP."], "caution": "Some of these results are doubtful; see the notes after them.", "structure": {"cell": {"a": 4.02, "b": 13.026, "c": 9.926}, "sites": [["Pr", "4c", 0, 0.2522, 0.25], ["Lu", "4a", 0, 0, 0], ["Se", "4c", 0, 0.9163, 0.25], ["Se", "8f", 0, 0.3573, 0.5613]], "relaxed_in": "r²SCAN+rVV10", "starting_structure": "a measured one from the Crystallography Open Database"}, "values": {"electronic_permittivity": null, "refractive_index": null, "principal_refractive_indices": null, "birefringence": null, "reflectance_below_the_gap": null, "electronic_polarisability_Å3_per_formula_unit": null, "electronic_permittivity_tensor": null, "born_charges_e": null}, "ground_state": {"method": "r²SCAN+rVV10", "program": "our DFT code", "energy_above_hull_meV_per_atom": 0, "magnetic_order_without_4f_moments": "none"}, "notes_on_the_results": {"notes": ["The numbers that follow are only as calculated, and are too unsure to count as results. The response to a field didn't converge with the k-points of our usual mesh, and no finer one was run.", "Electronic permittivity ε∞, with the ions held: 7.51 along a, 7.23 along b and 7.18 along c, with a mean of 7.31. Well below the gap and above the vibrations, the mean gives a refractive index of 2.703, and the birefringence is 0.062.", "Born charges in e, as means over directions: Pr +4.01, Lu +3.90 (principal values +3.22, +4.16 and +4.32), Se1 −2.59 (principal values −2.95, −2.66 and −2.16), Se2 −2.66 (principal values −3.19, −3.04 and −1.75).", "Where the gap without exact exchange is narrow or closed, as it is here, HSE06's electronic permittivity can be far off.", "The remaining notes are on the crystal's structure and ground state.", "Learned potentials relaxed some other structures of this formula and put them higher, and DFT didn't calculate them, so one may still be lower.", "At its size, the gap in r²SCAN+rVV10 is typically 20 to 40% too narrow, by our tests, and can be under half the real one."]}, "run_times": {"this_property": ["Our DFT code, HSE06 single point (10 atoms, 48 k-points): 2.7 min on 16 vCPUs (Intel Xeon).", "Our DFT code, HSE06 DFPT permittivity and Born charges with their ground state (10 atoms, 48 k-points): 20 min on 32 vCPUs (Intel Xeon).", "Our DFT code, r²SCAN DFPT permittivity and Born charges with their ground state, 2 runs (10 atoms): 3.0 min (48 k-points) and 6.6 min (96 k-points, 96-point k-mesh for the field's response in a reduced basis) on 16 vCPUs (Intel Xeon).", "Together these used 14 vCPU-hours."]}}